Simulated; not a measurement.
{"material": "Os on β-Ga₂O₃(001)", "family": "contacts to zinc oxide and gallium oxide", "design": {"semiconductor": "beta-Ga2O3", "face": "(001)", "contact": "Os"}, "name": "Os on β-Ga₂O₃(001)", "semiconductor": "beta-Ga2O3", "semiconductor_face": "(001)", "contact": "Os", "contact_structure": "hcp", "contact_space_group": "P6_3/mmc", "spin": "none, so any magnetic order is left out", "terminating_element": null, "segregated_element": null, "method": "Periodic cells of alternating semiconductor and contact, each with two interfaces and its own orientation of the contact, which takes the strain. The learned potential PET-MAD chose each cell's endings and arrangement. The DFT code then relaxed all but the semiconductor's middle in r²SCAN (PAW, 480 eV). A barrier joins r²SCAN's Fermi level to the bulk's HSE06 band edges through the electrostatic potential in that middle. It and the interface energy are means of the cell's two interfaces. The interface energy is against the bulk semiconductor and the strained contact, whose strain energy is the learned potential's, at the chemical potentials given, which are in the middle of any range that is left free, and against the pure element for any added atoms. That with no reservoir has each cell at the potentials that favour it least, of those that the two crystals allow. A relaxation has settled once its forces are under 0.12 eV/Å and the next step promises under 0.03 eV, or once they are under 0.35 eV/Å and two steps have gained under 0.03 eV.", "check_against_measurements": {"summary": "This method failed its comparison with measurements on such contacts. Against published electron barriers of 28 contacts on ZnO and β-Ga₂O₃, it was 0.57 eV off (root mean square), and 0.28 eV too low on average. The difference between two contacts was 0.75 eV off, which is worse than the 0.25 eV of predicting none, as it makes barriers vary with the metal far more than measured ones do. Compounds and interface energies are unchecked. That comparison came before the search was made to favour stoichiometric faces, and a rerun of most of its cases was still worse than predicting none. The calculated gaps of ZnO and β-Ga₂O₃ are only 2.50 and 4.19 eV, against a measured 3.35 (as quoted in Allen's thesis, University of Canterbury, 2008) and 4.88 (as quoted by Mock et al., Physical Review B 96, 245205, 2017), so hole barriers are probably too low. So these values are this method's, and aren't known to be a real contact's.", "properties": {}}, "notes": ["with one cell, the barrier is that of the arrangement found, and another search could give a different one", "every interface is clean and at 0 K; the search lets the outer 3 to 4 Å of each crystal mix, which for a reactive metal can take up most or all of the contact, as that may be only 11 Å thick", "the search is short and can miss the lowest arrangement, and the barriers have no image lowering or band bending", "the k-mesh is shifted to leave out the zone's centre, so states at a band's very edge aren't sampled; a negative barrier means that the Fermi level lies in the band, and its size is rough", "in choosing the cells, any more or less O than a stoichiometric face has was priced at whichever end of the semiconductor's range of chemical potentials favours it least"], "caution": "Some of these results are doubtful; see the notes after them.", "electron_barrier_eV": 1.22, "hole_barrier_eV": 2.97, "hse06_band_gap_eV": 4.19, "interface_energy_J_per_m2": 2.94, "interface_energy_with_no_reservoir_J_per_m2": 2.94, "values_are": "means over the cells", "cells_without_a_result": 0, "barrier_standard_error_eV": 0.27, "barrier_standard_error_is": "from the 0.27 eV by which such a contact's cells usually scatter", "chemical_potentials_against_the_elements_eV": {"Ga": -2.61, "O": -1.74, "Os": 0.0}, "cells": [{"contact_face": "(0001)", "contact_strains_percent": [5.5, -1.2], "area_angstrom2": 74.5, "formula": "Ga64O96Os88", "electron_barrier_eV": 1.22, "hole_barrier_eV": 2.97, "interface_energy_J_per_m2": 2.94, "k_mesh": [4, 4, 1], "largest_force_eV_per_angstrom": 0.103, "relaxation_settled": true, "thickest_mixed_layer_angstrom": 0.0, "contact_atoms": 88, "contact_atoms_over_3.6_angstrom_from_the_semiconductors": 66, "structure_from_the_learned_potential": {"lattice_angstrom": [[4.557, 6.128, 0.0], [-7.596, 6.128, 0.0], [-1.53, 0.743, 40.089]], "species": ["Os", "Os", "Os", "Os", "Os", "Os", "Os", "Os", "Os", "Os", "Os", "Os", "Os", "Os", "Os", "Os", "Os", "Os", "Os", "Os", "Os", "Os", "O", "O", "O", "O", "Ga", "Ga", "Ga", "Ga", "O", "O", "O", "O", "Ga", "Ga", "Ga", "Ga", "O", "O", "O", "O", "O", "O", "O", "O", "Ga", "Ga", "Ga", "Ga", "O", "O", "O", "O", "Ga", "Ga", "Ga", "Ga", "O", "O", "O", "O", "O", "O", "O", "O", "Ga", "Ga", "Ga", "Ga", "O", "O", "O", "O", "Ga", "Ga", "Ga", "Ga", "O", "O", "O", "O", "O", "O", "O", "O", "Ga", "Ga", "Ga", "Ga", "O", "O", "O", "O", "Ga", "Ga", "Ga", "Ga", "O", "O", "O", "O", "O", "O", "O", "O", "Ga", "Ga", "Ga", "Ga", "O", "O", "O", "O", "Ga", "Ga", "Ga", "Ga", "O", "O", "O", "O", "O", "O", "O", "O", "Ga", "Ga", "Ga", "Ga", "O", "O", "O", "O", "Ga", "Ga", "Ga", "Ga", "O", "O", "O", "O", "O", "O", "O", "O", "Ga", "Ga", "Ga", "Ga", "O", "O", "O", "O", "Ga", "Ga", "Ga", "Ga", "O", "O", "O", "O", "O", "O", "O", "O", "Ga", "Ga", "Ga", "Ga", "O", "O", "O", "O", "Ga", "Ga", "Ga", "Ga", "O", "O", "O", "O", "Os", "Os", "Os", "Os", "Os", "Os", "Os", "Os", "Os", "Os", "Os", "Os", "Os", "Os", "Os", "Os", "Os", "Os", "Os", "Os", "Os", "Os", "Os", "Os", "Os", "Os", "Os", "Os", "Os", "Os", "Os", "Os", "Os", "Os", "Os", "Os", "Os", "Os", "Os", "Os", "Os", "Os", "Os", "Os", "Os", "Os", "Os", "Os", "Os", "Os", "Os", "Os", "Os", "Os", "Os", "Os", "Os", "Os", "Os", "Os", "Os", "Os", "Os", "Os", "Os", "Os"], "cartesian_positions_angstrom": [[-6.826, 5.932, -14.704], [2.989, 4.297, -14.679], [-2.155, 9.25, -14.686], [2.834, 7.081, -14.672], [0.663, 2.627, -14.671], [0.365, 8.181, -14.665], [-4.455, 7.613, -14.664], [-4.295, 4.871, -14.658], [-1.971, 6.488, -14.648], [0.526, 5.399, -14.649], [-1.855, 3.719, -14.629], [-0.129, 1.166, -12.668], [-0.508, 9.588, -12.64], [-5.312, 9.013, -12.624], [-2.998, 10.529, -12.618], [-5.343, 6.157, -12.599], [-0.302, 6.703, -12.57], [2.258, 5.681, -12.568], [-2.636, 2.276, -12.567], [-2.892, 7.717, -12.558], [-0.214, 3.908, -12.555], [-2.741, 5.104, -12.515], [-2.973, 6.444, -10.782], [2.927, 6.037, -10.65], [-5.942, 6.261, -10.649], [-0.078, 6.495, -10.617], [-1.383, 3.496, -10.285], [-3.03, 9.553, -10.247], [1.417, 3.386, -10.225], [-0.009, 9.53, -10.214], [-2.917, 2.372, -10.206], [-4.582, 8.569, -9.823], [-0.03, 2.259, -9.766], [-1.539, 8.591, -9.649], [0.005, 0.397, -9.482], [1.501, 6.598, -9.475], [-4.534, 6.656, -9.44], [-1.53, 6.689, -9.412], [-1.529, 4.732, -8.874], [-4.471, 4.701, -8.863], [1.432, 4.673, -8.845], [-3.028, 10.835, -8.829], [3.001, 6.725, -8.127], [-3.044, 6.776, -8.107], [-6.054, 6.73, -8.087], [0.017, 6.772, -8.086], [-3.032, 4.826, -7.44], [-0.004, 4.835, -7.422], [3.024, 4.839, -7.416], [-1.514, 10.978, -7.401], [-3.029, 2.907, -7.214], [-4.564, 9.07, -7.108], [-0.008, 2.929, -7.096], [-1.514, 9.094, -7.03], [-1.519, 1.934, -6.805], [-6.083, 8.08, -6.788], [-3.038, 8.107, -6.776], [0.006, 8.098, -6.773], [-3.049, 11.35, -6.268], [-4.537, 5.193, -6.275], [1.513, 5.205, -6.27], [-1.526, 5.197, -6.282], [0.006, 7.605, -5.024], [-1.526, 1.484, -5.037], [-3.04, 7.597, -5.028], [-6.076, 7.601, -5.028], [-3.038, 10.878, -4.484], [-4.557, 4.751, -4.484], [1.519, 4.751, -4.484], [-1.519, 4.751, -4.484], [0.0, 3.757, -4.196], [-4.557, 9.885, -4.196], [-3.038, 3.757, -4.196], [-1.519, 9.885, -4.196], [0.0, 1.848, -3.866], [-4.557, 7.976, -3.866], [1.519, 7.976, -3.866], [-1.519, 7.976, -3.866], [-3.038, 12.213, -3.178], [-4.557, 6.085, -3.178], [1.519, 6.085, -3.178], [-1.519, 6.085, -3.178], [0.0, 8.141, -2.462], [-1.519, 2.013, -2.462], [-3.038, 8.141, -2.462], [-6.076, 8.141, -2.462], [0.0, 6.251, -1.775], [3.038, 6.251, -1.775], [-3.038, 6.251, -1.775], [-6.076, 6.251, -1.775], [0.0, 4.341, -1.445], [3.038, 4.341, -1.445], [-3.038, 4.341, -1.445], [-1.519, 10.469, -1.445], [0.0, 9.476, -1.156], [-1.519, 3.348, -1.156], [-3.038, 9.476, -1.156], [1.519, 3.348, -1.156], [0.0, 0.476, -0.616], [-4.557, 6.604, -0.616], [1.519, 6.604, -0.616], [-1.519, 6.604, -0.616], [0.0, 9.008, 0.616], [-1.519, 2.88, 0.616], [-3.038, 9.008, 0.616], [1.519, 2.88, 0.616], [0.0, 0.008, 1.156], [-4.557, 6.136, 1.156], [1.519, 6.136, 1.156], [-1.519, 6.136, 1.156], [0.0, 5.143, 1.445], [3.038, 5.143, 1.445], [-3.038, 5.143, 1.445], [-6.076, 5.143, 1.445], [0.0, 3.233, 1.775], [-4.557, 9.361, 1.775], [-3.038, 3.233, 1.775], [-1.519, 9.361, 1.775], [0.0, 1.343, 2.462], [-4.557, 7.471, 2.462], [1.519, 7.471, 2.462], [-1.519, 7.471, 2.462], [0.0, 9.527, 3.178], [-1.519, 3.399, 3.178], [-3.038, 9.527, 3.178], [1.519, 3.399, 3.178], [0.0, 7.636, 3.866], [-1.519, 1.509, 3.866], [-3.038, 7.636, 3.866], [-6.076, 7.636, 3.866], [0.0, 5.727, 4.196], [3.038, 5.727, 4.196], [-3.038, 5.727, 4.196], [-6.076, 5.727, 4.196], [-4.557, 4.734, 4.484], [-1.519, 4.734, 4.484], [-3.038, 10.861, 4.484], [1.519, 4.734, 4.484], [-0.002, 1.884, 5.029], [-4.55, 8.003, 5.037], [1.521, 8.016, 5.029], [-1.525, 8.009, 5.024], [-4.55, 4.288, 6.283], [-1.54, 4.292, 6.276], [-3.032, 10.409, 6.27], [1.528, 4.265, 6.268], [-1.525, 7.513, 6.772], [1.52, 7.504, 6.776], [0.007, 1.405, 6.788], [-4.557, 7.551, 6.804], [-0.004, 6.518, 7.028], [-6.068, 6.554, 7.09], [3.046, 6.544, 7.115], [-3.047, 6.577, 7.212], [-0.007, 4.635, 7.402], [3.051, 4.645, 7.414], [-1.515, 10.777, 7.42], [-3.045, 4.658, 7.442], [-1.536, 8.84, 8.083], [-0.024, 2.755, 8.087], [-3.032, 2.706, 8.109], [-4.521, 8.889, 8.123], [1.507, 4.778, 8.829], [-2.951, 10.938, 8.842], [-1.608, 4.784, 8.865], [-4.548, 4.753, 8.874], [0.009, 8.924, 9.412], [-1.544, 2.828, 9.443], [-3.022, 9.013, 9.47], [1.513, 2.96, 9.483], [0.022, 7.021, 9.646], [-6.043, 7.224, 9.754], [3.071, 7.04, 9.844], [-3.16, 7.114, 10.2], [-1.512, 6.09, 10.21], [-7.482, 6.095, 10.219], [1.51, 6.058, 10.248], [-4.692, 5.992, 10.282], [-1.443, 9.111, 10.614], [-4.447, 9.574, 10.643], [-0.135, 3.219, 10.649], [-3.107, 3.043, 10.781], [-3.341, 4.386, 12.515], [-5.876, 5.581, 12.55], [1.362, 7.902, 12.56], [-3.79, 9.934, 12.562], [-3.447, 7.215, 12.566], [-1.232, 8.91, 12.567], [-0.743, 3.331, 12.599], [1.465, 5.09, 12.621], [3.778, 6.603, 12.619], [-1.024, 6.025, 12.638], [-5.958, 8.319, 12.671], [-4.236, 5.768, 14.626], [-2.061, 10.215, 14.647], [0.438, 9.129, 14.647], [-1.797, 4.615, 14.659], [-6.758, 6.856, 14.667], [-1.636, 1.873, 14.664], [-1.899, 7.432, 14.665], [3.074, 5.192, 14.675], [-4.365, 8.536, 14.671], [0.622, 6.367, 14.686], [0.735, 3.556, 14.706], [-5.856, 5.563, 16.822], [-5.991, 8.348, 16.832], [-0.895, 3.333, 16.83], [-3.383, 4.457, 16.826], [-3.641, 10.019, 16.834], [1.475, 5.024, 16.837], [-1.023, 6.118, 16.821], [-3.505, 7.232, 16.832], [3.802, 6.679, 16.832], [1.329, 7.82, 16.833], [-1.161, 8.913, 16.82], [-6.738, 6.883, 18.97], [0.721, 3.546, 18.968], [-1.767, 4.657, 18.969], [-4.253, 5.772, 18.972], [3.073, 5.215, 18.977], [0.583, 6.336, 18.97], [-1.898, 7.444, 18.967], [-4.387, 8.555, 18.971], [-1.626, 1.874, 18.977], [0.442, 9.12, 18.973], [-2.038, 10.231, 18.972], [-5.854, 5.573, 21.12], [-5.995, 8.356, 21.111], [-0.883, 3.347, 21.118], [-3.368, 4.458, 21.117], [-3.647, 10.022, 21.118], [1.459, 5.015, 21.112], [-1.026, 6.128, 21.116], [-3.506, 7.239, 21.115], [3.812, 6.684, 21.12], [1.323, 7.803, 21.117], [-1.165, 8.914, 21.121], [-6.726, 6.897, 23.259], [0.73, 3.551, 23.257], [-1.764, 4.667, 23.265], [-4.238, 5.774, 23.263], [3.058, 5.207, 23.251], [0.578, 6.34, 23.254], [-1.903, 7.445, 23.267], [-4.393, 8.54, 23.256], [-1.63, 1.881, 23.254], [0.442, 9.126, 23.256], [-2.04, 10.24, 23.267]]}, "structure_relaxed_in_r2scan": {"lattice_angstrom": [[4.557, 6.128, 0.0], [-7.596, 6.128, 0.0], [-1.64, 0.854, 39.966]], "species": ["Os", "Os", "Os", "Os", "Os", "Os", "Os", "Os", "Os", "Os", "Os", "Os", "Os", "Os", "Os", "Os", "Os", "Os", "Os", "Os", "Os", "Os", "O", "O", "O", "O", "Ga", "Ga", "Ga", "Ga", "O", "O", "O", "O", "Ga", "Ga", "Ga", "Ga", "O", "O", "O", "O", "O", "O", "O", "O", "Ga", "Ga", "Ga", "Ga", "O", "O", "O", "O", "Ga", "Ga", "Ga", "Ga", "O", "O", "O", "O", "O", "O", "O", "O", "Ga", "Ga", "Ga", "Ga", "O", "O", "O", "O", "Ga", "Ga", "Ga", "Ga", "O", "O", "O", "O", "O", "O", "O", "O", "Ga", "Ga", "Ga", "Ga", "O", "O", "O", "O", "Ga", "Ga", "Ga", "Ga", "O", "O", "O", "O", "O", "O", "O", "O", "Ga", "Ga", "Ga", "Ga", "O", "O", "O", "O", "Ga", "Ga", "Ga", "Ga", "O", "O", "O", "O", "O", "O", "O", "O", "Ga", "Ga", "Ga", "Ga", "O", "O", "O", "O", "Ga", "Ga", "Ga", "Ga", "O", "O", "O", "O", "O", "O", "O", "O", "Ga", "Ga", "Ga", "Ga", "O", "O", "O", "O", "Ga", "Ga", "Ga", "Ga", "O", "O", "O", "O", "O", "O", "O", "O", "Ga", "Ga", "Ga", "Ga", "O", "O", "O", "O", "Ga", "Ga", "Ga", "Ga", "O", "O", "O", "O", "Os", "Os", "Os", "Os", "Os", "Os", "Os", "Os", "Os", "Os", "Os", "Os", "Os", "Os", "Os", "Os", "Os", "Os", "Os", "Os", "Os", "Os", "Os", "Os", "Os", "Os", "Os", "Os", "Os", "Os", "Os", "Os", "Os", "Os", "Os", "Os", "Os", "Os", "Os", "Os", "Os", "Os", "Os", "Os", "Os", "Os", "Os", "Os", "Os", "Os", "Os", "Os", "Os", "Os", "Os", "Os", "Os", "Os", "Os", "Os", "Os", "Os", "Os", "Os", "Os", "Os"], "cartesian_positions_angstrom": [[-6.741, 5.837, -14.686], [3.073, 4.201, -14.637], [-2.055, 9.167, -14.682], [2.921, 6.992, -14.628], [0.748, 2.53, -14.6], [0.434, 8.072, -14.644], [-4.382, 7.526, -14.632], [-4.225, 4.774, -14.658], [-1.869, 6.404, -14.615], [0.608, 5.294, -14.609], [-1.772, 3.637, -14.588], [-0.055, 1.024, -12.648], [-0.428, 9.507, -12.652], [-5.172, 8.908, -12.574], [-2.908, 10.432, -12.63], [-5.278, 6.058, -12.606], [-0.22, 6.61, -12.56], [2.34, 5.601, -12.534], [-2.594, 2.181, -12.555], [-2.801, 7.634, -12.574], [-0.14, 3.821, -12.522], [-2.664, 5.036, -12.524], [-2.975, 6.437, -10.759], [2.929, 6.11, -10.615], [-5.979, 6.305, -10.662], [-0.071, 6.511, -10.585], [-1.426, 3.497, -10.273], [-3.04, 9.616, -10.262], [1.302, 3.474, -10.244], [-0.055, 9.521, -10.21], [-2.946, 2.376, -10.12], [-4.67, 8.609, -10.069], [-0.065, 2.298, -9.681], [-1.594, 8.599, -9.609], [-0.016, 0.433, -9.48], [1.491, 6.642, -9.445], [-4.558, 6.685, -9.473], [-1.543, 6.708, -9.414], [-1.545, 4.754, -8.84], [-4.518, 4.719, -8.846], [1.428, 4.709, -8.816], [-3.05, 10.86, -8.8], [2.986, 6.748, -8.084], [-3.087, 6.806, -8.112], [-6.059, 6.764, -8.089], [-0.006, 6.796, -8.054], [-3.051, 4.858, -7.454], [-0.02, 4.87, -7.419], [3.016, 4.869, -7.421], [-1.518, 11.001, -7.423], [-3.041, 2.945, -7.161], [-4.573, 9.085, -7.15], [-0.018, 2.971, -7.034], [-1.525, 9.122, -6.99], [-1.527, 1.967, -6.799], [-6.093, 8.108, -6.799], [-3.048, 8.132, -6.788], [-0.006, 8.129, -6.767], [-3.052, 11.355, -6.254], [-4.549, 5.21, -6.26], [1.507, 5.209, -6.252], [-1.544, 5.222, -6.263], [0.004, 7.622, -5.011], [-1.527, 1.501, -5.023], [-3.045, 7.628, -5.025], [-6.073, 7.63, -5.026], [-3.038, 10.878, -4.484], [-4.557, 4.751, -4.484], [1.519, 4.751, -4.484], [-1.519, 4.751, -4.484], [0.0, 3.757, -4.196], [-4.557, 9.885, -4.196], [-3.038, 3.757, -4.196], [-1.519, 9.885, -4.196], [0.0, 1.848, -3.866], [-4.557, 7.976, -3.866], [1.519, 7.976, -3.866], [-1.519, 7.976, -3.866], [-3.038, 12.213, -3.178], [-4.557, 6.085, -3.178], [1.519, 6.085, -3.178], [-1.519, 6.085, -3.178], [0.0, 8.141, -2.462], [-1.519, 2.013, -2.462], [-3.038, 8.141, -2.462], [-6.076, 8.141, -2.462], [0.0, 6.251, -1.775], [3.038, 6.251, -1.775], [-3.038, 6.251, -1.775], [-6.076, 6.251, -1.775], [0.0, 4.341, -1.445], [3.038, 4.341, -1.445], [-3.038, 4.341, -1.445], [-1.519, 10.469, -1.445], [0.0, 9.476, -1.156], [-1.519, 3.348, -1.156], [-3.038, 9.476, -1.156], [1.519, 3.348, -1.156], [0.0, 0.476, -0.616], [-4.557, 6.604, -0.616], [1.519, 6.604, -0.616], [-1.519, 6.604, -0.616], [0.0, 9.008, 0.616], [-1.519, 2.88, 0.616], [-3.038, 9.008, 0.616], [1.519, 2.88, 0.616], [0.0, 0.008, 1.156], [-4.557, 6.136, 1.156], [1.519, 6.136, 1.156], [-1.519, 6.136, 1.156], [0.0, 5.143, 1.445], [3.038, 5.143, 1.445], [-3.038, 5.143, 1.445], [-6.076, 5.143, 1.445], [0.0, 3.233, 1.775], [-4.557, 9.361, 1.775], [-3.038, 3.233, 1.775], [-1.519, 9.361, 1.775], [0.0, 1.343, 2.462], [-4.557, 7.471, 2.462], [1.519, 7.471, 2.462], [-1.519, 7.471, 2.462], [0.0, 9.527, 3.178], [-1.519, 3.399, 3.178], [-3.038, 9.527, 3.178], [1.519, 3.399, 3.178], [0.0, 7.636, 3.866], [-1.519, 1.509, 3.866], [-3.038, 7.636, 3.866], [-6.076, 7.636, 3.866], [0.0, 5.727, 4.196], [3.038, 5.727, 4.196], [-3.038, 5.727, 4.196], [-6.076, 5.727, 4.196], [-4.557, 4.734, 4.484], [-1.519, 4.734, 4.484], [-3.038, 10.861, 4.484], [1.519, 4.734, 4.484], [-0.002, 1.852, 5.026], [-4.549, 7.981, 5.025], [1.526, 7.983, 5.026], [-1.522, 7.987, 5.013], [-4.53, 4.261, 6.264], [-1.525, 4.272, 6.261], [-3.023, 10.401, 6.253], [1.536, 4.256, 6.255], [-1.51, 7.479, 6.769], [1.532, 7.476, 6.789], [0.019, 1.371, 6.799], [-4.547, 7.514, 6.801], [0.009, 6.486, 6.994], [-6.056, 6.509, 7.04], [3.057, 6.522, 7.149], [-3.033, 6.536, 7.165], [0.002, 4.606, 7.425], [3.064, 4.61, 7.424], [-1.495, 10.736, 7.422], [-3.022, 4.621, 7.455], [-1.508, 8.81, 8.059], [-0.012, 2.715, 8.09], [-2.985, 2.674, 8.114], [-4.5, 8.858, 8.089], [1.538, 4.744, 8.804], [-2.941, 10.894, 8.822], [-1.553, 4.759, 8.847], [-4.524, 4.723, 8.844], [0.033, 8.895, 9.419], [-1.511, 2.792, 9.475], [-3.001, 8.961, 9.452], [1.541, 2.916, 9.485], [0.085, 7.002, 9.614], [-6.002, 7.18, 9.691], [3.159, 6.994, 10.056], [-3.119, 7.096, 10.136], [-1.452, 6.079, 10.217], [-7.372, 6.005, 10.247], [1.534, 5.989, 10.268], [-4.642, 5.977, 10.278], [-1.436, 9.086, 10.592], [-4.439, 9.487, 10.626], [-0.091, 3.17, 10.663], [-3.088, 3.033, 10.765], [-3.383, 4.418, 12.533], [-5.906, 5.637, 12.53], [1.311, 7.948, 12.58], [-3.831, 9.982, 12.545], [-3.453, 7.272, 12.563], [-1.272, 8.974, 12.567], [-0.768, 3.397, 12.613], [1.419, 5.152, 12.636], [3.682, 6.672, 12.585], [-1.062, 6.076, 12.657], [-5.988, 8.427, 12.655], [-4.274, 5.814, 14.597], [-2.095, 10.287, 14.619], [0.38, 9.175, 14.623], [-1.819, 4.678, 14.665], [-6.793, 6.923, 14.609], [-1.664, 1.928, 14.641], [-1.921, 7.509, 14.651], [3.034, 5.25, 14.646], [-4.409, 8.587, 14.637], [0.567, 6.412, 14.689], [0.696, 3.614, 14.693], [-5.893, 5.626, 16.759], [-6.018, 8.403, 16.781], [-0.927, 3.382, 16.79], [-3.428, 4.493, 16.774], [-3.678, 10.066, 16.778], [1.446, 5.073, 16.794], [-1.06, 6.18, 16.783], [-3.55, 7.27, 16.766], [3.773, 6.733, 16.774], [1.302, 7.874, 16.783], [-1.189, 8.975, 16.776], [-6.772, 6.924, 18.922], [0.687, 3.585, 18.925], [-1.804, 4.699, 18.926], [-4.286, 5.811, 18.925], [3.042, 5.254, 18.93], [0.553, 6.38, 18.926], [-1.934, 7.487, 18.919], [-4.42, 8.591, 18.923], [-1.661, 1.91, 18.933], [0.41, 9.155, 18.932], [-2.071, 10.273, 18.928], [-5.878, 5.603, 21.049], [-6.021, 8.392, 21.043], [-0.91, 3.378, 21.053], [-3.396, 4.491, 21.05], [-3.677, 10.05, 21.05], [1.43, 5.048, 21.046], [-1.054, 6.157, 21.048], [-3.534, 7.275, 21.043], [3.784, 6.717, 21.05], [1.296, 7.839, 21.052], [-1.19, 8.943, 21.057], [-6.755, 6.922, 23.185], [0.696, 3.571, 23.201], [-1.79, 4.678, 23.216], [-4.254, 5.81, 23.201], [3.024, 5.23, 23.181], [0.553, 6.365, 23.198], [-1.937, 7.456, 23.2], [-4.428, 8.558, 23.192], [-1.665, 1.901, 23.194], [0.426, 9.161, 23.208], [-2.066, 10.251, 23.192]]}}], "notes_on_the_results": {"notes": ["the valence edge is the highest level on the k-mesh, without spin–orbit coupling, so the gap and the hole barrier may be a little over this method's converged values"]}, "run_times": ["structure search with the learned potential PET-MAD (248 atoms): 1,078 s on 16 vCPUs (AMD EPYC).", "r²SCAN relaxation (248 atoms): 882 s on 16 vCPUs (Intel Xeon).", "r²SCAN single point (248 atoms): 1,065 s on 60 vCPUs (Intel Xeon)."]}